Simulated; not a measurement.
{"conductor": "Ni (fcc)", "space_group": "Fm-3m (225)", "shape": "a free-standing (100) film", "atoms_in_the_bare_cut's_repeat": "Ni10", "nominal_thickness_nm_at_PBEsol's_lattice": 1.73, "series": ["The (100) films of Ni (fcc)", "Conductors' bare films of about 1.8 nm in thickness"], "about": "The ballistic conductance counts the channels that are open along the current, with the atoms at rest. It's the most that this perfect periodic structure could pass, with ideal contacts, and isn't a resistivity: a real line conducts far less once it's longer than a mean free path, and roughness can scatter its surface's states most.", "method": "Plane-wave PAW DFT in VASP, in PBEsol, r²SCAN and RPBE, at 450 eV, with the datasets Ni, about 15 Å of vacuum and no dipole correction. The structure is PBEsol's, and in r²SCAN and RPBE it's scaled evenly to that method's own bulk volume, without being relaxed again. The self-consistent run, which gives the work function, has a Gaussian smearing of 0.06 eV, and k-points that span 60 Å or more. In its fixed potential we took the bands and their slopes at 1710 k-points in PBEsol, on a mesh that is 3 times as fine near the Fermi level. Our own script then continued each level linearly across its cell of that mesh, found the chemical potential at 300 K, and averaged the number of open channels over the electrons' energies. The bulk's values are calculated likewise, along the same direction. The nominal thickness is that of a layer that holds the conductor's atoms at the bulk's mean volume for an atom. The excess energy is at 0 K, over as much of the bulk crystal as its atoms make. 1 fΩ m² is 10⁻¹⁵ Ω m², and one quantum is 77.5 µS.", "structure_found_by": "It's a flat cut through the crystal. It keeps PBEsol's bulk lattice along its plane, in the shortest repeat. PBEsol relaxed all its atoms, both as cut and from a shaken start with no symmetry. The shaken one ended no lower, to within 5 meV, so PBEsol then relaxed the other. Longer repeats and other packings weren't searched, so it needn't be the lowest form, and a real film might reconstruct or break up. PBEsol's relaxation has 0.1 eV of smearing, and k-points that span 40 Å or more. With those it also tried a start with parallel moments and one with mixed signs. As in the bulk, it was relaxed with moments, and the lowest state was kept. The other methods start from its moments. Each method's final run also started from larger moments, whose state is taken, with no further relaxation, if it's over 3 meV lower. Another magnetic order may be lower still.", "tests": "Our sums gave free electrons' exact conductance within 1% in one, two and three dimensions, but they can miscount at a node or a small gap, usually upwards, unless the mesh there is very fine. Several metals' bulk conductances are within about 1% of those that a second code, our DFT code, gave by another method, and CoSi's and CuAl2's within 3%. A finer mesh moved most tested bulks' by at most about 1%. In seven films, of Cu, Ru, Mo, NiAl, MoP, CoSi and NbAs, a cutoff of 600 eV, 5 Å more vacuum, denser k-points or a finer mesh for the bands moved r²SCAN's conductance by at most 1.1%, its excess energy by 0.4% and its work function by 0.03 eV (0.7%). ", "lab_check": "The conductance hasn't been checked against measurements. The work functions missed our check, on 24 clean faces of ten elements, in films of 1.5 nm or more, against Derry, Kern and Worth's recommended values (as arXiv:1902.07811 quotes them). On average r²SCAN's were 0.28 eV (5.9%) off, PBEsol's 0.20 eV (4.2%) and RPBE's 0.41 eV (8.7%), mostly too low, where our mark was 5%. Their changes between faces were 38 to 43% off, against a mark of 35%, though about 89% had the right sign.", "doubts": ["Some of these results are doubtful; see the notes after them."], "results": {"PBEsol": {"ballistic_conductance_along": {"[011]": {"in_quanta_of_2e2_over_h_per_nm_of_width": 36.2, "per_area_of_the_cross_section_per_fOhm_m2": 1.62, "the_bulk's_per_fOhm_m2": 1.9, "over_the_bulk's": 0.851, "quanta_with_the_chemical_potential_shifted_by_eV": {"-0.2": 34.5, "-0.1": 34.9, "+0.1": 35.6, "+0.2": 30.6}, "percent_in_the_up_spin": 32, "conductivity_over_the_bulk's_if_all_states_had_one_lifetime": 0.806}, "[001]": {"in_quanta_of_2e2_over_h_per_nm_of_width": 36.6, "per_area_of_the_cross_section_per_fOhm_m2": 1.64, "the_bulk's_per_fOhm_m2": 1.94, "over_the_bulk's": 0.843, "quanta_with_the_chemical_potential_shifted_by_eV": {"-0.2": 34.9, "-0.1": 35.5, "+0.1": 35.4, "+0.2": 29.3}, "percent_in_the_up_spin": 30, "conductivity_over_the_bulk's_if_all_states_had_one_lifetime": 0.806}}, "density_of_states_at_the_chemical_potential_per_eV_and_atom_of_the_conductor": 1.69, "the_bulk's_density_of_states": 1.67, "work_function_eV": 5.05, "excess_energy_eV_per_atom": 0.196, "excess_energy_per_nominal_surface_J_m2": 2.62, "moments_in_the_atoms'_spheres_muB": {"least": 0.61, "most": 0.72, "sum": 6.46}}, "r²SCAN": {"lengths_scaled_by": 1.0049, "ballistic_conductance_along": {"[011]": {"in_quanta_of_2e2_over_h_per_nm_of_width": 35.1, "per_area_of_the_cross_section_per_fOhm_m2": 1.56, "the_bulk's_per_fOhm_m2": 1.7, "over_the_bulk's": 0.92, "quanta_with_the_chemical_potential_shifted_by_eV": {"-0.2": 32.2, "-0.1": 32.6, "+0.1": 36.2, "+0.2": 34.0}, "percent_in_the_up_spin": 35, "conductivity_over_the_bulk's_if_all_states_had_one_lifetime": 0.874}, "[001]": {"in_quanta_of_2e2_over_h_per_nm_of_width": 34.5, "per_area_of_the_cross_section_per_fOhm_m2": 1.54, "the_bulk's_per_fOhm_m2": 1.68, "over_the_bulk's": 0.915, "quanta_with_the_chemical_potential_shifted_by_eV": {"-0.2": 31.6, "-0.1": 32.1, "+0.1": 35.4, "+0.2": 32.5}, "percent_in_the_up_spin": 33, "conductivity_over_the_bulk's_if_all_states_had_one_lifetime": 0.874}}, "density_of_states_at_the_chemical_potential_per_eV_and_atom_of_the_conductor": 1.24, "the_bulk's_density_of_states": 1.2, "work_function_eV": 4.96, "excess_energy_eV_per_atom": 0.191, "excess_energy_per_nominal_surface_J_m2": 2.53, "moments_in_the_atoms'_spheres_muB": {"least": 0.74, "most": 0.81, "sum": 7.58}}, "RPBE": {"lengths_scaled_by": 1.026, "ballistic_conductance_along": {"[011]": {"in_quanta_of_2e2_over_h_per_nm_of_width": 34.7, "per_area_of_the_cross_section_per_fOhm_m2": 1.52, "the_bulk's_per_fOhm_m2": 1.74, "over_the_bulk's": 0.869, "quanta_with_the_chemical_potential_shifted_by_eV": {"-0.2": 32.7, "-0.1": 33.7, "+0.1": 34.5, "+0.2": 29.7}, "percent_in_the_up_spin": 33, "conductivity_over_the_bulk's_if_all_states_had_one_lifetime": 0.837}, "[001]": {"in_quanta_of_2e2_over_h_per_nm_of_width": 34.8, "per_area_of_the_cross_section_per_fOhm_m2": 1.52, "the_bulk's_per_fOhm_m2": 1.76, "over_the_bulk's": 0.86, "quanta_with_the_chemical_potential_shifted_by_eV": {"-0.2": 33.0, "-0.1": 34.0, "+0.1": 33.9, "+0.2": 28.1}, "percent_in_the_up_spin": 31, "conductivity_over_the_bulk's_if_all_states_had_one_lifetime": 0.837}}, "density_of_states_at_the_chemical_potential_per_eV_and_atom_of_the_conductor": 1.71, "the_bulk's_density_of_states": 1.73, "work_function_eV": 4.72, "excess_energy_eV_per_atom": 0.154, "excess_energy_per_nominal_surface_J_m2": 1.96, "moments_in_the_atoms'_spheres_muB": {"least": 0.64, "most": 0.74, "sum": 6.74}}}, "agreement_on_the_conductance_per_area": {"[011]": {"range_across_methods_as_percent_of_their_mean": 7, "it_is": "below the bulk's in every method"}, "[001]": {"range_across_methods_as_percent_of_their_mean": 8, "it_is": "below the bulk's in every method"}}, "inside_the_film": {"about": "In PBEsol. The shares of the conductance along [011] weigh each state by its projections on the atoms' spheres, which favour d orbitals.", "layers": 10, "spacings_of_the_top_layers_in_the_bulk_and_here_A": [[1.731, 1.671], [1.731, 1.745], [1.731, 1.738]], "percent_of_the_conductance_by_layer_from_the_top": [["Ni", 9.8], ["Ni", 9.7], ["Ni", 9.9], ["Ni", 10.4], ["Ni", 10.2], ["Ni", 10.2], ["Ni", 10.4], ["Ni", 9.9], ["Ni", 9.7], ["Ni", 9.8]]}, "structure_in_PBEsol": {"repeat_A": [[2.4478, 0.0, 0.0], [0.0, 2.4478, 0.0]], "currents'_directions": {"[011]": [1.0, 0.0, 0.0], "[001]": [0.707, 0.707, 0.0]}, "atoms_A": [["Ni", 1.224, 1.224, 7.547], ["Ni", 0.0, 0.0, 9.218], ["Ni", 1.224, 1.224, 10.963], ["Ni", 0.0, 0.0, 12.701], ["Ni", 1.224, 1.224, 14.435], ["Ni", 0.0, 0.0, 16.165], ["Ni", 1.224, 1.224, 17.899], ["Ni", 0.0, 0.0, 19.637], ["Ni", 1.224, 1.224, 21.382], ["Ni", 0.0, 0.0, 23.053]], "their_moments_muB": [0.72, 0.64, 0.63, 0.61, 0.63, 0.63, 0.61, 0.63, 0.64, 0.72]}, "notes_on_the_results": {"doubts": ["A start with moments didn't settle or gave no result, so a lower magnetic state may be missed."]}, "run_times": ["PBEsol relaxation of a bulk crystal, in VASP, 2 runs (1 atoms): 11 to 24 s each on 16 vCPUs (AMD EPYC, Intel Xeon).", "PBEsol bands of a bulk crystal, in VASP (1 atoms): 44 s on 16 vCPUs (AMD EPYC).", "r²SCAN relaxation of a bulk crystal, in VASP, 2 runs (1 atoms): 54 to 55 s each on 16 vCPUs (AMD EPYC, Intel Xeon).", "r²SCAN bands of a bulk crystal, in VASP (1 atoms): 229 s on 16 vCPUs (AMD EPYC).", "RPBE relaxation of a bulk crystal, in VASP, 2 runs (1 atoms): 16 to 18 s each on 16 vCPUs (AMD EPYC, Intel Xeon).", "RPBE bands of a bulk crystal, in VASP (1 atoms): 101 s on 16 vCPUs (AMD EPYC).", "PBEsol relaxation of a film, in VASP, 3 runs (10 atoms): 156 to 1,523 s each on 16 vCPUs (AMD EPYC, Intel Xeon).", "PBEsol single point of a film, in VASP, 4 runs (10 atoms): 208 to 923 s each on 16 vCPUs (AMD EPYC).", "PBEsol bands of a film, in VASP (10 atoms): 3,398 s on 16 vCPUs (Intel Xeon).", "PBEsol single point of a bulk crystal, in VASP (1 atoms): 72 s on 16 vCPUs (Intel Xeon).", "r²SCAN bands of a film, in VASP (10 atoms): 8,447 s on 16 vCPUs (Intel Xeon).", "r²SCAN single point of a film, in VASP (10 atoms): 1,439 s on 16 vCPUs (AMD EPYC).", "r²SCAN single point of a bulk crystal, in VASP (1 atoms): 136 s on 16 vCPUs (AMD EPYC).", "RPBE bands of a film, in VASP (10 atoms): 3,056 s on 16 vCPUs (Intel Xeon).", "RPBE single point of a film, in VASP (10 atoms): 527 s on 16 vCPUs (AMD EPYC).", "RPBE single point of a bulk crystal, in VASP (1 atoms): 67 s on 16 vCPUs (AMD EPYC)."]}